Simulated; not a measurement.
{"series": "A free film of a compound in the phase polar orthorhombic (Pca2₁) with (101) faces, 8 layers of cations thick, at its crystal's own lattice, with 3 × (HCl taken up) on each face of the cell", "what_changes": "the compound", "about": "These values are gathered from the members' own records, and the series may have further members that aren't given here. A pair of members is compared in the methods that have both. The methods disagree on it if two put it in opposite orders, each by more than any stated margin, and it's otherwise too close to tell if one is within that margin. Signs are counted likewise. A percentage is null where the mean size is within the margin. Agreement between methods doesn't show that they're right.", "quantities": [{"quantity": "the film's energy over the compound's usual crystal, against free HCl at 0 K, in meV per cation", "methods_and_checks": ["Single points, in VASP unless another code is named, on r²SCAN+rVV10 structures that the learned potential PET-MAD searched, at 0 K with static nuclei. One-shot HSE06 is HSE06's energy and levels on r²SCAN+rVV10's orbitals, without self-consistency. It hasn't been checked against measurements. A search with twice the effort, from another seed, found a lower form, by over 0.02 J/m², in 3 of 34 films with an ending or moved ions that keep their phase. The largest gain was 0.09 J/m², or 8% of their mean surface energy. The records give the forms so found, but a film with no such start may have missed as much."], "members": [{"member": "HfO2", "note": "A film that we count as having left this phase is 0.20 J/m² lower in r²SCAN+rVV10. Its faces have over 11 μC/cm² of uncancelled charge. Any faces with which it leaves its phase are passed over, so its faces needn't be those that it has at other thicknesses. It lies on another cut of the crystal than the one that breaks the fewest bonds, on which it ended higher or left its phase. Its cut leaves part of a rumpled layer on each face, so each of its layers here joins parts of two. Like films may lie on either cut, and a difference between them can be mainly due to that. The bare film that its change counts from lies on another cut of the crystal, so that change includes rearranging the film from one cut to the other. The bare film that its change counts from is only metastable, 0.27 J/m² over one that has left the phase, in r²SCAN+rVV10.", "r²SCAN+rVV10": 40.8, "r²SCAN": 51.6, "PBEsol": 39.9, "LDA": -34.2, "one-shot HSE06": 70.8}, {"member": "ZrO2", "note": "A film that we count as having left this phase is 0.19 J/m² lower in r²SCAN+rVV10. Its faces have over 11 μC/cm² of uncancelled charge. Any faces with which it leaves its phase are passed over, so its faces needn't be those that it has at other thicknesses. It lies on another cut of the crystal than the one that breaks the fewest bonds, on which it ended higher or left its phase. Its cut leaves part of a rumpled layer on each face, so each of its layers here joins parts of two. Like films may lie on either cut, and a difference between them can be mainly due to that. The bare film that its change counts from lies on another cut of the crystal, so that change includes rearranging the film from one cut to the other. The bare film that its change counts from is only metastable, 0.24 J/m² over one that has left the phase, in r²SCAN+rVV10.", "r²SCAN+rVV10": -12.2, "r²SCAN": 0.4, "PBEsol": 0.8, "LDA": -74.8, "one-shot HSE06": 29.2}, {"member": "Hf0.5Zr0.5O2", "note": "A film that we count as having left this phase is 0.17 J/m² lower in r²SCAN+rVV10. Its faces have over 11 μC/cm² of uncancelled charge. Any faces with which it leaves its phase are passed over, so its faces needn't be those that it has at other thicknesses. It lies on another cut of the crystal than the one that breaks the fewest bonds, on which it ended higher or left its phase. Its cut leaves part of a rumpled layer on each face, so each of its layers here joins parts of two. Like films may lie on either cut, and a difference between them can be mainly due to that. The bare film that its change counts from lies on another cut of the crystal, so that change includes rearranging the film from one cut to the other. The bare film that its change counts from is only metastable, 0.21 J/m² over one that has left the phase, in r²SCAN+rVV10.", "r²SCAN+rVV10": 3.7, "r²SCAN": 15.9, "PBEsol": 11.4, "LDA": -64.8, "one-shot HSE06": 41.6}], "agreement": {"margin": 3.0, "all methods": {"on_each_member's_sign": {"agree": 0, "disagree": 3}, "on_each_pair's_order": {"agree": 3, "disagree": 0}}, "r²SCAN against r²SCAN+rVV10": {"on_each_member's_sign": {"agree": 2, "disagree": 0, "too_close_to_tell": 1}, "on_each_pair's_order": {"agree": 3, "disagree": 0}, "mean_difference": 11.9, "mean_absolute_difference_as_percent_of_the_mean_size": 62.8, "mean_absolute_difference_in_changes_between_members_as_percent_of_their_mean_size": 3.4}, "PBEsol against r²SCAN+rVV10": {"on_each_member's_sign": {"agree": 2, "disagree": 0, "too_close_to_tell": 1}, "on_each_pair's_order": {"agree": 3, "disagree": 0}, "mean_difference": 6.6, "mean_absolute_difference_as_percent_of_the_mean_size": 38.1, "mean_absolute_difference_in_changes_between_members_as_percent_of_their_mean_size": 26.2}, "LDA against r²SCAN+rVV10": {"on_each_member's_sign": {"agree": 1, "disagree": 2}, "on_each_pair's_order": {"agree": 3, "disagree": 0}, "mean_difference": -68.7, "mean_absolute_difference_as_percent_of_the_mean_size": 363.5, "mean_absolute_difference_in_changes_between_members_as_percent_of_their_mean_size": 23.4}, "one-shot HSE06 against r²SCAN+rVV10": {"on_each_member's_sign": {"agree": 2, "disagree": 1}, "on_each_pair's_order": {"agree": 3, "disagree": 0}, "mean_difference": 36.4, "mean_absolute_difference_as_percent_of_the_mean_size": 192.8, "mean_absolute_difference_in_changes_between_members_as_percent_of_their_mean_size": 21.5}}}, {"quantity": "the film's gap, in eV", "methods_and_checks": ["Single points, in VASP unless another code is named, on r²SCAN+rVV10 structures that the learned potential PET-MAD searched, at 0 K with static nuclei. One-shot HSE06 is HSE06's energy and levels on r²SCAN+rVV10's orbitals, without self-consistency. The crystals' ionisation energies in HSE06, one-shot or self-consistent, against 9 from photoemission on oxides and GaN: 7% off on average (our mark is 10%), and 3 are too large in size; the changes between them are 71% off (mark 50%), and 24 of 27 go the right way. This missed our marks. A search with twice the effort, from another seed, found a lower form, by over 0.02 J/m², in 3 of 34 films with an ending or moved ions that keep their phase. The largest gain was 0.09 J/m², or 8% of their mean surface energy. The records give the forms so found, but a film with no such start may have missed as much. With hydrogen on the faces, the levels depend on which of several nearly tied arrangements is lowest. In 33 of our first 94 watered films with several forms, those within 0.1 eV of each other differed by over 0.5 eV in the vacuum's step, and by up to 1.9 eV, or 30% of an ionisation energy. One-shot gaps are wider than self-consistent ones by 10% in TiO2, 32% in CeO2, and within 5% of them in our other compounds that had both."], "members": [{"member": "HfO2", "note": "A film that we count as having left this phase is 0.20 J/m² lower in r²SCAN+rVV10. Its faces have over 11 μC/cm² of uncancelled charge. Any faces with which it leaves its phase are passed over, so its faces needn't be those that it has at other thicknesses. It lies on another cut of the crystal than the one that breaks the fewest bonds, on which it ended higher or left its phase. Its cut leaves part of a rumpled layer on each face, so each of its layers here joins parts of two. Like films may lie on either cut, and a difference between them can be mainly due to that. The bare film that its change counts from lies on another cut of the crystal, so that change includes rearranging the film from one cut to the other. The bare film that its change counts from is only metastable, 0.27 J/m² over one that has left the phase, in r²SCAN+rVV10.", "r²SCAN+rVV10": 2.83, "one-shot HSE06": 3.96}, {"member": "ZrO2", "note": "A film that we count as having left this phase is 0.19 J/m² lower in r²SCAN+rVV10. Its faces have over 11 μC/cm² of uncancelled charge. Any faces with which it leaves its phase are passed over, so its faces needn't be those that it has at other thicknesses. It lies on another cut of the crystal than the one that breaks the fewest bonds, on which it ended higher or left its phase. Its cut leaves part of a rumpled layer on each face, so each of its layers here joins parts of two. Like films may lie on either cut, and a difference between them can be mainly due to that. The bare film that its change counts from lies on another cut of the crystal, so that change includes rearranging the film from one cut to the other. The bare film that its change counts from is only metastable, 0.24 J/m² over one that has left the phase, in r²SCAN+rVV10.", "r²SCAN+rVV10": 3.03, "one-shot HSE06": 4.15}, {"member": "Hf0.5Zr0.5O2", "note": "A film that we count as having left this phase is 0.17 J/m² lower in r²SCAN+rVV10. Its faces have over 11 μC/cm² of uncancelled charge. Any faces with which it leaves its phase are passed over, so its faces needn't be those that it has at other thicknesses. It lies on another cut of the crystal than the one that breaks the fewest bonds, on which it ended higher or left its phase. Its cut leaves part of a rumpled layer on each face, so each of its layers here joins parts of two. Like films may lie on either cut, and a difference between them can be mainly due to that. The bare film that its change counts from lies on another cut of the crystal, so that change includes rearranging the film from one cut to the other. The bare film that its change counts from is only metastable, 0.21 J/m² over one that has left the phase, in r²SCAN+rVV10.", "r²SCAN+rVV10": 2.89, "one-shot HSE06": 4.03}], "agreement": {"margin": 0.05, "one-shot HSE06 against r²SCAN+rVV10": {"on_each_member's_sign": {"agree": 3, "disagree": 0}, "on_each_pair's_order": {"agree": 3, "disagree": 0}, "mean_difference": 1.13, "mean_absolute_difference_as_percent_of_the_mean_size": 38.7, "mean_absolute_difference_in_changes_between_members_as_percent_of_their_mean_size": 10.0}}}, {"quantity": "the energy of the change from the bare film, against free HCl at 0 K, in eV for each (HCl taken up)", "methods_and_checks": ["Single points, in VASP unless another code is named, on r²SCAN+rVV10 structures that the learned potential PET-MAD searched, at 0 K with static nuclei. One-shot HSE06 is HSE06's energy and levels on r²SCAN+rVV10's orbitals, without self-consistency. It hasn't been checked against measurements. A search with twice the effort, from another seed, found a lower form, by over 0.02 J/m², in 3 of 34 films with an ending or moved ions that keep their phase. The largest gain was 0.09 J/m², or 8% of their mean surface energy. The records give the forms so found, but a film with no such start may have missed as much."], "members": [{"member": "HfO2", "note": "A film that we count as having left this phase is 0.20 J/m² lower in r²SCAN+rVV10. Its faces have over 11 μC/cm² of uncancelled charge. Any faces with which it leaves its phase are passed over, so its faces needn't be those that it has at other thicknesses. It lies on another cut of the crystal than the one that breaks the fewest bonds, on which it ended higher or left its phase. Its cut leaves part of a rumpled layer on each face, so each of its layers here joins parts of two. Like films may lie on either cut, and a difference between them can be mainly due to that. The bare film that its change counts from lies on another cut of the crystal, so that change includes rearranging the film from one cut to the other. The bare film that its change counts from is only metastable, 0.27 J/m² over one that has left the phase, in r²SCAN+rVV10.", "r²SCAN+rVV10": -1.805, "r²SCAN": -1.616, "PBEsol": -1.545, "LDA": -1.891, "one-shot HSE06": -1.465}, {"member": "ZrO2", "note": "A film that we count as having left this phase is 0.19 J/m² lower in r²SCAN+rVV10. Its faces have over 11 μC/cm² of uncancelled charge. Any faces with which it leaves its phase are passed over, so its faces needn't be those that it has at other thicknesses. It lies on another cut of the crystal than the one that breaks the fewest bonds, on which it ended higher or left its phase. Its cut leaves part of a rumpled layer on each face, so each of its layers here joins parts of two. Like films may lie on either cut, and a difference between them can be mainly due to that. The bare film that its change counts from lies on another cut of the crystal, so that change includes rearranging the film from one cut to the other. The bare film that its change counts from is only metastable, 0.24 J/m² over one that has left the phase, in r²SCAN+rVV10.", "r²SCAN+rVV10": -1.779, "r²SCAN": -1.599, "PBEsol": -1.513, "LDA": -1.867, "one-shot HSE06": -1.462}, {"member": "Hf0.5Zr0.5O2", "note": "A film that we count as having left this phase is 0.17 J/m² lower in r²SCAN+rVV10. Its faces have over 11 μC/cm² of uncancelled charge. Any faces with which it leaves its phase are passed over, so its faces needn't be those that it has at other thicknesses. It lies on another cut of the crystal than the one that breaks the fewest bonds, on which it ended higher or left its phase. Its cut leaves part of a rumpled layer on each face, so each of its layers here joins parts of two. Like films may lie on either cut, and a difference between them can be mainly due to that. The bare film that its change counts from lies on another cut of the crystal, so that change includes rearranging the film from one cut to the other. The bare film that its change counts from is only metastable, 0.21 J/m² over one that has left the phase, in r²SCAN+rVV10.", "r²SCAN+rVV10": -1.783, "r²SCAN": -1.597, "PBEsol": -1.519, "LDA": -1.862, "one-shot HSE06": -1.446}], "agreement": {"margin": 0.03, "all methods": {"on_each_member's_sign": {"agree": 3, "disagree": 0}, "on_each_pair's_order": {"agree": 0, "disagree": 0, "too_close_to_tell": 3}}, "r²SCAN against r²SCAN+rVV10": {"on_each_member's_sign": {"agree": 3, "disagree": 0}, "on_each_pair's_order": {"agree": 0, "disagree": 0, "too_close_to_tell": 3}, "mean_difference": 0.185, "mean_absolute_difference_as_percent_of_the_mean_size": 10.3, "mean_absolute_difference_in_changes_between_members_as_percent_of_their_mean_size": null}, "PBEsol against r²SCAN+rVV10": {"on_each_member's_sign": {"agree": 3, "disagree": 0}, "on_each_pair's_order": {"agree": 0, "disagree": 0, "too_close_to_tell": 3}, "mean_difference": 0.263, "mean_absolute_difference_as_percent_of_the_mean_size": 14.7, "mean_absolute_difference_in_changes_between_members_as_percent_of_their_mean_size": null}, "LDA against r²SCAN+rVV10": {"on_each_member's_sign": {"agree": 3, "disagree": 0}, "on_each_pair's_order": {"agree": 0, "disagree": 0, "too_close_to_tell": 3}, "mean_difference": -0.0843, "mean_absolute_difference_as_percent_of_the_mean_size": 4.7, "mean_absolute_difference_in_changes_between_members_as_percent_of_their_mean_size": null}, "one-shot HSE06 against r²SCAN+rVV10": {"on_each_member's_sign": {"agree": 3, "disagree": 0}, "on_each_pair's_order": {"agree": 0, "disagree": 0, "too_close_to_tell": 3}, "mean_difference": 0.331, "mean_absolute_difference_as_percent_of_the_mean_size": 18.5, "mean_absolute_difference_in_changes_between_members_as_percent_of_their_mean_size": null}}}, {"quantity": "the vacuum's level beside the polarisation's negative face, over that beside its positive one, in eV", "methods_and_checks": ["Single points, in VASP unless another code is named, on r²SCAN+rVV10 structures that the learned potential PET-MAD searched, at 0 K with static nuclei. One-shot HSE06 is HSE06's energy and levels on r²SCAN+rVV10's orbitals, without self-consistency. It hasn't been checked against measurements. A search with twice the effort, from another seed, found a lower form, by over 0.02 J/m², in 3 of 34 films with an ending or moved ions that keep their phase. The largest gain was 0.09 J/m², or 8% of their mean surface energy. The records give the forms so found, but a film with no such start may have missed as much. With hydrogen on the faces, the levels depend on which of several nearly tied arrangements is lowest. In 33 of our first 94 watered films with several forms, those within 0.1 eV of each other differed by over 0.5 eV in the vacuum's step, and by up to 1.9 eV, or 30% of an ionisation energy."], "members": [{"member": "HfO2", "note": "A film that we count as having left this phase is 0.20 J/m² lower in r²SCAN+rVV10. Its faces have over 11 μC/cm² of uncancelled charge. Any faces with which it leaves its phase are passed over, so its faces needn't be those that it has at other thicknesses. It lies on another cut of the crystal than the one that breaks the fewest bonds, on which it ended higher or left its phase. Its cut leaves part of a rumpled layer on each face, so each of its layers here joins parts of two. Like films may lie on either cut, and a difference between them can be mainly due to that. The bare film that its change counts from lies on another cut of the crystal, so that change includes rearranging the film from one cut to the other. The bare film that its change counts from is only metastable, 0.27 J/m² over one that has left the phase, in r²SCAN+rVV10.", "r²SCAN+rVV10": 1.77, "r²SCAN": 1.78, "PBEsol": 1.6, "LDA": 1.58}, {"member": "ZrO2", "note": "A film that we count as having left this phase is 0.19 J/m² lower in r²SCAN+rVV10. Its faces have over 11 μC/cm² of uncancelled charge. Any faces with which it leaves its phase are passed over, so its faces needn't be those that it has at other thicknesses. It lies on another cut of the crystal than the one that breaks the fewest bonds, on which it ended higher or left its phase. Its cut leaves part of a rumpled layer on each face, so each of its layers here joins parts of two. Like films may lie on either cut, and a difference between them can be mainly due to that. The bare film that its change counts from lies on another cut of the crystal, so that change includes rearranging the film from one cut to the other. The bare film that its change counts from is only metastable, 0.24 J/m² over one that has left the phase, in r²SCAN+rVV10.", "r²SCAN+rVV10": 0.89, "r²SCAN": 0.89, "PBEsol": 0.79, "LDA": 0.79}, {"member": "Hf0.5Zr0.5O2", "note": "A film that we count as having left this phase is 0.17 J/m² lower in r²SCAN+rVV10. Its faces have over 11 μC/cm² of uncancelled charge. Any faces with which it leaves its phase are passed over, so its faces needn't be those that it has at other thicknesses. It lies on another cut of the crystal than the one that breaks the fewest bonds, on which it ended higher or left its phase. Its cut leaves part of a rumpled layer on each face, so each of its layers here joins parts of two. Like films may lie on either cut, and a difference between them can be mainly due to that. The bare film that its change counts from lies on another cut of the crystal, so that change includes rearranging the film from one cut to the other. The bare film that its change counts from is only metastable, 0.21 J/m² over one that has left the phase, in r²SCAN+rVV10.", "r²SCAN+rVV10": 1.46, "r²SCAN": 1.47, "PBEsol": 1.32, "LDA": 1.31}], "agreement": {"margin": 0.05, "all methods": {"on_each_member's_sign": {"agree": 3, "disagree": 0}, "on_each_pair's_order": {"agree": 3, "disagree": 0}}, "r²SCAN against r²SCAN+rVV10": {"on_each_member's_sign": {"agree": 3, "disagree": 0}, "on_each_pair's_order": {"agree": 3, "disagree": 0}, "mean_difference": 0.00667, "mean_absolute_difference_as_percent_of_the_mean_size": 0.5, "mean_absolute_difference_in_changes_between_members_as_percent_of_their_mean_size": 1.1}, "PBEsol against r²SCAN+rVV10": {"on_each_member's_sign": {"agree": 3, "disagree": 0}, "on_each_pair's_order": {"agree": 3, "disagree": 0}, "mean_difference": -0.137, "mean_absolute_difference_as_percent_of_the_mean_size": 10.0, "mean_absolute_difference_in_changes_between_members_as_percent_of_their_mean_size": 8.0}, "LDA against r²SCAN+rVV10": {"on_each_member's_sign": {"agree": 3, "disagree": 0}, "on_each_pair's_order": {"agree": 3, "disagree": 0}, "mean_difference": -0.147, "mean_absolute_difference_as_percent_of_the_mean_size": 10.7, "mean_absolute_difference_in_changes_between_members_as_percent_of_their_mean_size": 10.2}}}, {"quantity": "the polar shift in the film's middle, as a percentage of the crystal's", "methods_and_checks": ["Single points, in VASP unless another code is named, on r²SCAN+rVV10 structures that the learned potential PET-MAD searched, at 0 K with static nuclei. One-shot HSE06 is HSE06's energy and levels on r²SCAN+rVV10's orbitals, without self-consistency. It hasn't been checked against measurements. A search with twice the effort, from another seed, found a lower form, by over 0.02 J/m², in 3 of 34 films with an ending or moved ions that keep their phase. The largest gain was 0.09 J/m², or 8% of their mean surface energy. The records give the forms so found, but a film with no such start may have missed as much. With hydrogen on the faces, the levels depend on which of several nearly tied arrangements is lowest. In 33 of our first 94 watered films with several forms, those within 0.1 eV of each other differed by over 0.5 eV in the vacuum's step, and by up to 1.9 eV, or 30% of an ionisation energy."], "members": [{"member": "HfO2", "note": "A film that we count as having left this phase is 0.20 J/m² lower in r²SCAN+rVV10. Its faces have over 11 μC/cm² of uncancelled charge. Any faces with which it leaves its phase are passed over, so its faces needn't be those that it has at other thicknesses. It lies on another cut of the crystal than the one that breaks the fewest bonds, on which it ended higher or left its phase. Its cut leaves part of a rumpled layer on each face, so each of its layers here joins parts of two. Like films may lie on either cut, and a difference between them can be mainly due to that. The bare film that its change counts from lies on another cut of the crystal, so that change includes rearranging the film from one cut to the other. The bare film that its change counts from is only metastable, 0.27 J/m² over one that has left the phase, in r²SCAN+rVV10.", "r²SCAN+rVV10": 52.0}, {"member": "ZrO2", "note": "A film that we count as having left this phase is 0.19 J/m² lower in r²SCAN+rVV10. Its faces have over 11 μC/cm² of uncancelled charge. Any faces with which it leaves its phase are passed over, so its faces needn't be those that it has at other thicknesses. It lies on another cut of the crystal than the one that breaks the fewest bonds, on which it ended higher or left its phase. Its cut leaves part of a rumpled layer on each face, so each of its layers here joins parts of two. Like films may lie on either cut, and a difference between them can be mainly due to that. The bare film that its change counts from lies on another cut of the crystal, so that change includes rearranging the film from one cut to the other. The bare film that its change counts from is only metastable, 0.24 J/m² over one that has left the phase, in r²SCAN+rVV10.", "r²SCAN+rVV10": 36.0}, {"member": "Hf0.5Zr0.5O2", "note": "A film that we count as having left this phase is 0.17 J/m² lower in r²SCAN+rVV10. Its faces have over 11 μC/cm² of uncancelled charge. Any faces with which it leaves its phase are passed over, so its faces needn't be those that it has at other thicknesses. It lies on another cut of the crystal than the one that breaks the fewest bonds, on which it ended higher or left its phase. Its cut leaves part of a rumpled layer on each face, so each of its layers here joins parts of two. Like films may lie on either cut, and a difference between them can be mainly due to that. The bare film that its change counts from lies on another cut of the crystal, so that change includes rearranging the film from one cut to the other. The bare film that its change counts from is only metastable, 0.21 J/m² over one that has left the phase, in r²SCAN+rVV10.", "r²SCAN+rVV10": 53.0}]}]}